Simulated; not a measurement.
{"formula": "NaLiCdF4", "space_group": "Imma", "property": "relaxed structure and formation energy", "method": {"name": "r²SCAN", "program": "dft", "known_error": "On oxides and halides in our tests, it missed measured formation enthalpies by 0.07 eV per atom and volumes by 1% on average. Its competing phases and elements may have used any of our builds. Put on one zero, their energies agreed within 0.13 meV per atom in nine of ten, but about one magnetic run in fifty ended in another state."}, "notes": ["A learned potential took the relaxation's first steps, and DFT finished it. No distortion of lower symmetry was looked for, except any that an order of spins or orbitals brings, so the crystal may be unstable against one.", "The hull is built from a list of measured and predicted phases of these elements, in the same method. Most of those were relaxed by a learned potential and then loosely by DFT, which in a few left the potential's cell as it was.", "A label such as F1 counts that element's sites, in the structure's order.", "The formation energy is relative to bcc Na, bcc Li, hcp Cd and F₂ molecules.", "Our list of phases has no other structure of this formula, so none was compared.", "The gap of a halide in r²SCAN is typically 25 to 35% too narrow, by our tests."], "structure": {"cell": {"a": 6.233, "b": 6.558, "c": 8.955}, "sites": [["Na", "4c", 0.25, 0.25, 0.25], ["Li", "4e", 0, 0.25, 0.6371], ["Cd", "4a", 0, 0, 0], ["F", "8h", 0, 0.0016, 0.7553], ["F", "8i", 0.2479, 0.25, 0.9962]], "relaxed_in": "r²SCAN", "before_relaxation": {"source": "a calculated one from the Alexandria database", "space_group": "Imma", "cell": {"a": 6.377, "b": 6.684, "c": 9.131}, "sites": [["Na", "4c", 0.25, 0.25, 0.25], ["Li", "4e", 0, 0.25, 0.6374], ["Cd", "4a", 0, 0, 0], ["F", "8h", 0, 0.0009, 0.7565], ["F", "8i", 0.2469, 0.25, 0.9961]]}}, "values": {"formation_energy_eV_per_atom": -2.75, "energy_above_hull_meV_per_atom": 68, "cohesive_energy_eV_per_atom": 3.78, "band_gap_eV": 4.85, "gap_is_direct": true, "least_direct_gap_eV": 4.85, "density_g_per_cm3": 3.96, "volume_Å3_per_atom": 13.07, "magnetic_order": "none", "dimensions_of_bonding": 3, "is_polar": false, "nearest_neighbours_Å": {"Li–F": 1.94, "Cd–F": 2.19, "Na–F": 2.27}, "neighbours": {"Na": "6 F at 2.27 Å [NaF₆ octahedron, angles 87 to 93°]", "Li": "4 F (2 at 1.94 and 2 at 1.97 Å) [LiF₄ tetrahedron, angles 106 to 114°]", "Cd": "6 F (2 at 2.19 and 4 at 2.25 Å) [CdF₆ octahedron, angles 87 to 93°]", "F1": "1 Li at 1.94 Å, 1 Cd at 2.19 Å and 2 Na at 2.27 Å", "F2": "1 Li at 1.97 Å, 2 Cd at 2.25 Å and 1 Na at 2.27 Å"}, "shortest_distances_of_other_pairs_Å": {"Na–Na": 3.12, "Na–Cd": 3.18, "Cd–Cd": 3.28, "Li–Cd": 3.64, "Li–Li": 3.71, "Na–Li": 3.77}, "lowest_mixture_of_other_formulas": [{"formula": "CdF2", "space_group": "Fm-3m", "share_of_atoms": 0.429, "formation_energy_eV_per_atom": -2.495, "structure_is_from": "the Materials Project"}, {"formula": "LiF", "space_group": "Fm-3m", "share_of_atoms": 0.286, "formation_energy_eV_per_atom": -3.171, "structure_is_from": "the Materials Project"}, {"formula": "NaF", "space_group": "Fm-3m", "share_of_atoms": 0.286, "formation_energy_eV_per_atom": -2.951, "structure_is_from": "the Materials Project"}], "energy_above_that_mixture_meV_per_atom": 68}, "notes_on_the_results": {"notes": ["Through its 6 F, Na shares edges with 2 Na and 4 Cd, and corners with 6 Li. Through its 4 F, Li shares corners with 6 Na and 6 Cd. Through its 6 F, Cd shares edges with 4 Na and 2 Cd, and corners with 6 Li.", "No moments survive from a start with parallel spins.", "The band gap is direct, at Γ."]}, "run_times": {"relaxation_and_ground_state": ["The learned potential PET-MAD, first guess at the structure, which DFT may not use (14 atoms): 7 s on 4 vCPUs (AMD EPYC).", "r²SCAN single point, 2 runs (14 atoms): 13 s (48 k-points, spin-polarised) and 17 s (192 k-points) on 4 vCPUs (Intel Xeon).", "r²SCAN relaxation (14 atoms, 48 k-points, 5 steps): 13 s on 4 vCPUs (Intel Xeon).", "r²SCAN single point with band energies, 2 runs (14 atoms, 48 k-points): 7 s (bands at 4 k-points) and 15 s (bands at 76 k-points) on 4 vCPUs (Intel Xeon).", "Together these used 4.8 vCPU-minutes."]}}